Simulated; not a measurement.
{"material": "amorphous SiO₂/largely crystalline HfO₂ with an oxide layer of 50% Lu and 50% Ti", "family": "dipole layers between amorphous silica and largely crystalline hafnia", "design": {"dopant": "Lu", "codopant": "Ti", "share": 50}, "added_cations_1e14_per_cm2": {"Lu": 3.63, "Ti": 3.63}, "method": "Learned potentials made this structure. NEP89 quenched the two films, and PET-MAD relaxed them, and then, with every mass set to 25 u, melted the middle of the stack at 5000 K, held it at 3200 K for 4.5 ps, cooled it to 1400 K in 9 ps and then to 100 K, and relaxed it. r²SCAN at 500 eV (PAW, Γ point, dipole correction) then relaxed it for up to 12 steps, towards 0.12 eV/Å. Atoms tagged 0 stayed where the potentials put them, and those tagged 2 moved as one body. The undoped stacks' and crystalline oxides' values were calculated beforehand in the DFT code, with the same PAW files. A threshold shift is the vacuum step of a blank, which is the same stack with a layer of HfO₂, less this stack's.", "check_against_measurements": "This method missed its check: for six elements, differences between mean shifts were 0.32 V off, where 0.25 was allowed and predicting no change gives 0.44. That supports a large change's direction, and not its size. The other quantities are unchecked. No measured shift was compared for Lu. Measured with Ti alone, in other stacks: about +0.25 V for 1 nm of its oxide (Maeng et al., Applied Physics Letters 96, 082905, 2010).", "limits": "There is no silicon channel, gate metal or fixed charge, and the layer was put at the interface by hand. The potentials have no explicit long-range electrostatics. PET-MAD's energies favour large dipoles more than r²SCAN's do, so it probably exaggerates differences between layers. The slab's free faces can set its gap. The melt's height is fixed by an assumed volume for each oxide, which the added thickness mostly repeats.", "note": "This is one small glass. Its step scatters from glass to glass by 0.6 to 1.2 V, depending on the layer, so only the mean of many is a prediction. A state's shares are as the DFT code divides it among the atoms, and another division would give other shares.", "zero_of_the_shifts": "The blank only adds HfO₂ to HfO₂, which should shift nothing, yet its vacuum step lies 0.26 ± 0.05 V from that of the stack with no layer, for an unknown cause. So the zero of these shifts is unsure by about that much, and those from the blank were mostly more negative than the measured ones. This layer's mean shift is negative from the blank and positive from the stack with no layer, so the calculation doesn't show which way it moves a threshold.", "threshold_shift_of_all_cells_V": {"mean": -0.128, "standard_error": 0.069, "cells": 127, "mean_from_the_stack_with_no_layer": 0.135}, "r2SCAN": {"vacuum_step_hafnia_less_silica_eV": -1.363, "slab_gap_eV": 2.68, "highest_filled_state_shares": {"O": 0.94, "Si": 0.0, "Hf": 0.04, "Lu": 0.0, "Ti": 0.01}, "lowest_empty_state_shares": {"O": 0.19, "Si": 0.02, "Hf": 0.01, "Lu": 0.0, "Ti": 0.77}, "threshold_shift_V": -0.229, "largest_force_left_eV_per_angstrom": 0.086, "dopants": {"Lu": {"effective_coordination_number": 5.33, "oxygen_bond_angstrom": 2.215, "share_of_its_oxygens_on_Si": 0.38, "share_of_its_oxygens_on_Hf": 0.38}, "Ti": {"effective_coordination_number": 4.39, "oxygen_bond_angstrom": 1.89, "share_of_its_oxygens_on_Si": 0.24, "share_of_its_oxygens_on_Hf": 0.65}}, "Si_O_Si_bridges": 43, "oxygens_on_one_Si": 10, "O_O_bonds": 0}, "structure_from_the_learned_potentials": {"cell_angstrom": [10.5, 10.5, 29.0], "elements": "O O O Si O Si O Si O O O Si Si O Si O Si O O Si O O O Si Si O O O Si Si O Si O Si O Si O Si O Si O O Si O Si O O O O Si O O O O O O O O O O Si O Si O Si O O O O O Si O O O O O Hf O Hf Hf Hf Hf O O O O Hf O O Hf O O Hf O O Hf O O Hf O O O Hf O O O O Hf O Hf Hf O O O Hf O Hf O Hf O Hf O O Hf O O O O O O O O O O Hf Hf O Hf O Hf O O Hf O O Lu O Lu O O O O Ti Ti O O O Ti O O O Lu O Lu Ti O", "tags": "0001011001011100000101101101110001101010100110110100101011000011010100011111211122112121222222122211211121212212221112121112222121121121221221121111111111111111111111", "positions_angstrom": [[5.747, 2.725, 7.729], [1.735, 3.892, 5.76], [0.318, 4.396, 7.907], [6.25, 3.049, 9.26], [6.294, 5.914, 7.589], [4.885, 3.902, 11.832], [1.627, 3.749, 10.061], [0.259, 4.372, 6.28], [9.318, 0.576, 5.499], [9.483, 4.821, 13.3], [5.131, 6.697, 5.493], [9.852, 8.592, 11.393], [0.714, 4.911, 9.381], [0.865, 2.136, 12.026], [8.843, 1.992, 6.159], [10.344, 5.91, 5.876], [7.461, 5.685, 8.691], [9.013, 8.357, 6.139], [1.593, 8.544, 7.863], [6.833, 7.976, 10.695], [6.5, 4.325, 5.538], [5.73, 8.886, 9.876], [6.747, 2.058, 15.078], [5.953, 2.95, 6.14], [1.62, 7.919, 9.341], [6.212, 7.643, 12.128], [3.918, 0.04, 8.726], [10.001, 5.176, 10.49], [10.261, 5.531, 12.083], [4.284, 8.956, 9.084], [9.634, 3.344, 5.669], [9.035, 6.769, 6.341], [1.346, 0.962, 8.531], [1.797, 3.463, 11.656], [5.189, 3.922, 10.212], [6.416, 5.857, 5.96], [0.33, 8.486, 10.117], [2.049, 9.017, 6.38], [4.91, 5.389, 12.557], [10.226, 0.905, 8.562], [7.151, 6.567, 9.994], [4.352, 7.884, 7.832], [3.193, 3.701, 6.489], [1.545, 6.304, 9.282], [5.741, 6.605, 13.261], [0.735, 9.336, 5.523], [3.04, 8.399, 10.005], [7.013, 6.081, 14.116], [9.304, 1.963, 7.728], [5.682, 1.336, 16.006], [8.743, 6.346, 7.913], [9.842, 10.011, 7.835], [1.279, 4.872, 12.384], [4.4, 3.028, 5.576], [8.257, 8.768, 10.965], [3.531, 5.275, 6.97], [3.824, 8.96, 16.284], [3.359, 3.291, 12.033], [7.236, 1.981, 5.824], [2.794, 10.474, 6.488], [9.833, 9.723, 6.235], [7.792, 6.409, 5.385], [10.108, 1.094, 11.716], [8.746, 1.619, 12.462], [3.943, 6.858, 6.596], [9.822, 1.048, 10.117], [7.516, 4.09, 9.008], [10.103, 7.184, 12.231], [2.828, 7.73, 5.782], [3.059, 2.506, 7.611], [2.815, 0.906, 7.84], [5.659, 10.188, 13.291], [9.236, 0.187, 20.017], [2.794, 2.111, 17.357], [0.273, 2.872, 17.858], [9.09, 8.061, 19.908], [0.451, 5.572, 23.184], [5.995, 2.979, 12.554], [9.225, 4.214, 18.258], [0.255, 1.468, 19.476], [2.202, 8.237, 22.079], [7.45, 5.573, 23.184], [8.99, 1.063, 17.852], [9.945, 2.009, 15.168], [7.451, 6.825, 21.601], [5.74, 2.551, 19.949], [9.2, 8.236, 22.082], [2.353, 4.839, 16.022], [7.448, 4.101, 21.796], [5.697, 2.986, 22.086], [0.449, 9.352, 21.797], [9.198, 4.425, 23.611], [7.451, 0.321, 23.19], [7.448, 1.575, 21.609], [6.152, 10.189, 16.219], [0.45, 0.32, 23.191], [5.704, 9.674, 23.612], [2.2, 4.423, 23.614], [1.986, 3.998, 17.78], [2.131, 2.497, 19.897], [7.453, 9.354, 21.793], [5.652, 8.041, 19.937], [7.43, 6.737, 19.491], [9.208, 9.715, 16.284], [5.695, 1.617, 23.563], [3.968, 10.494, 18.535], [2.198, 6.865, 23.552], [0.474, 6.81, 19.405], [5.7, 6.868, 23.554], [3.949, 5.573, 23.182], [5.89, 4.258, 17.88], [3.946, 4.1, 21.794], [9.198, 9.672, 23.615], [9.201, 1.615, 23.563], [2.712, 0.171, 16.804], [7.252, 8.072, 17.861], [5.371, 8.988, 18.14], [2.197, 1.613, 23.565], [8.735, 9.484, 18.382], [5.697, 4.427, 23.608], [3.964, 1.957, 19.165], [5.807, 5.457, 19.574], [1.019, 0.294, 18.042], [2.198, 2.983, 22.089], [0.45, 6.824, 21.599], [3.95, 6.826, 21.599], [2.202, 9.671, 23.61], [7.536, 3.121, 18.118], [9.202, 6.866, 23.556], [6.814, 10.351, 18.863], [2.222, 7.773, 19.967], [0.45, 1.573, 21.607], [1.959, 5.348, 19.384], [4.191, 7.159, 17.936], [9.198, 2.985, 22.088], [3.795, 6.234, 19.631], [3.947, 1.574, 21.607], [5.703, 8.237, 22.08], [9.261, 5.564, 19.727], [3.952, 0.32, 23.19], [3.954, 9.353, 21.796], [9.255, 2.861, 19.962], [7.575, 1.588, 19.486], [0.45, 4.1, 21.797], [3.939, 4.139, 18.554], [3.592, 6.68, 15.932], [10.271, 9.992, 12.152], [0.287, 5.435, 15.307], [0.26, 5.428, 17.529], [1.437, 7.273, 15.399], [9.258, 7.048, 15.615], [4.21, 0.826, 15.333], [5.056, 9.551, 14.795], [0.109, 8.39, 16.069], [5.353, 2.173, 17.353], [6.589, 1.692, 10.026], [4.839, 7.545, 14.301], [7.673, 5.979, 15.852], [5.685, 5.412, 16.264], [0.084, 8.183, 17.868], [8.715, 4.476, 15.837], [8.393, 3.029, 14.176], [7.67, 5.59, 17.783], [6.688, 1.126, 11.992], [10.197, 0.831, 16.443], [1.12, 10.081, 15.67]]}, "structure_after_r2SCAN": {"cell_angstrom": [10.5, 10.5, 29.0], "elements": "O O O Si O Si O Si O O O Si Si O Si O Si O O Si O O O Si Si O O O Si Si O Si O Si O Si O Si O Si O O Si O Si O O O O Si O O O O O O O O O O Si O Si O Si O O O O O Si O O O O O Hf O Hf Hf Hf Hf O O O O Hf O O Hf O O Hf O O Hf O O Hf O O O Hf O O O O Hf O Hf Hf O O O Hf O Hf O Hf O Hf O O Hf O O O O O O O O O O Hf Hf O Hf O Hf O O Hf O O Lu O Lu O O O O Ti Ti O O O Ti O O O Lu O Lu Ti O", "tags": "0001011001011100000101101101110001101010100110110100101011000011010100011111211122112121222222122211211121212212221112121112222121121121221221121111111111111111111111", "positions_angstrom": [[5.747, 2.725, 7.729], [1.735, 3.892, 5.76], [0.318, 4.396, 7.907], [6.216, 3.077, 9.242], [6.294, 5.914, 7.589], [4.739, 4.011, 11.657], [1.542, 3.778, 10.066], [0.259, 4.372, 6.28], [9.318, 0.576, 5.499], [9.234, 4.906, 13.059], [5.131, 6.697, 5.493], [9.836, 8.674, 11.352], [0.694, 4.959, 9.353], [0.733, 2.188, 12.042], [8.843, 1.992, 6.159], [10.344, 5.91, 5.876], [7.461, 5.685, 8.691], [9.013, 8.357, 6.139], [1.593, 8.544, 7.863], [6.855, 8.014, 10.626], [6.5, 4.325, 5.538], [5.76, 8.908, 9.805], [6.377, 1.936, 14.599], [5.953, 2.95, 6.14], [1.644, 7.953, 9.353], [6.256, 7.72, 12.081], [3.918, 0.04, 8.726], [9.928, 5.266, 10.371], [10.148, 5.609, 11.951], [4.296, 8.964, 9.068], [9.634, 3.344, 5.669], [9.035, 6.769, 6.341], [1.346, 0.962, 8.531], [1.675, 3.495, 11.658], [5.058, 3.949, 10.054], [6.416, 5.857, 5.96], [0.396, 8.588, 10.144], [2.049, 9.017, 6.38], [4.66, 5.557, 12.196], [10.226, 0.905, 8.562], [7.138, 6.565, 9.99], [4.352, 7.884, 7.832], [3.193, 3.701, 6.489], [1.544, 6.339, 9.29], [5.545, 6.633, 13.025], [0.735, 9.336, 5.523], [3.072, 8.402, 10.01], [6.7, 5.88, 13.87], [9.304, 1.963, 7.728], [5.284, 1.326, 15.588], [8.743, 6.346, 7.913], [9.842, 10.011, 7.835], [1.123, 4.912, 12.358], [4.4, 3.028, 5.576], [8.275, 8.8, 10.839], [3.531, 5.275, 6.97], [3.38, 8.965, 15.872], [3.26, 3.334, 11.985], [7.236, 1.981, 5.824], [2.794, 10.474, 6.488], [9.833, 9.723, 6.235], [7.792, 6.409, 5.385], [9.964, 1.159, 11.709], [8.556, 1.7, 12.332], [3.943, 6.858, 6.596], [9.803, 1.057, 10.1], [7.516, 4.09, 9.008], [10.054, 7.25, 12.167], [2.828, 7.73, 5.782], [3.059, 2.506, 7.611], [2.815, 0.906, 7.84], [5.204, 10.182, 12.917], [8.792, 0.174, 19.596], [2.379, 2.135, 16.966], [-0.159, 2.898, 17.499], [8.624, 8.078, 19.483], [-0.006, 5.589, 22.778], [5.94, 3.228, 12.406], [8.789, 4.223, 17.904], [-0.193, 1.46, 19.078], [1.745, 8.253, 21.673], [6.993, 5.59, 22.778], [8.554, 1.074, 17.46], [9.494, 2.16, 14.871], [6.995, 6.842, 21.194], [5.295, 2.549, 19.533], [8.744, 8.253, 21.676], [1.944, 4.872, 15.716], [6.992, 4.118, 21.39], [5.241, 3.002, 21.68], [-0.007, 9.368, 21.39], [8.742, 4.442, 23.205], [6.995, 0.337, 22.784], [6.992, 1.591, 21.202], [5.728, 10.176, 15.826], [-0.006, 0.336, 22.784], [5.248, 9.69, 23.206], [1.744, 4.44, 23.208], [1.556, 3.999, 17.456], [1.683, 2.504, 19.496], [6.996, 9.371, 21.387], [5.235, 8.075, 19.53], [6.971, 6.759, 19.111], [8.78, 9.762, 15.857], [5.238, 1.634, 23.157], [3.542, 10.505, 18.116], [1.742, 6.882, 23.146], [0.026, 6.821, 19.005], [5.243, 6.885, 23.148], [3.492, 5.589, 22.776], [5.439, 4.25, 17.521], [3.49, 4.116, 21.388], [8.742, 9.688, 23.208], [8.745, 1.632, 23.157], [2.297, 0.21, 16.392], [6.804, 8.038, 17.384], [4.928, 8.994, 17.733], [1.741, 1.63, 23.159], [8.294, 9.488, 17.938], [5.241, 4.444, 23.202], [3.514, 1.951, 18.784], [5.346, 5.473, 19.207], [0.601, 0.338, 17.626], [1.741, 2.999, 21.683], [-0.007, 6.841, 21.193], [3.494, 6.842, 21.193], [1.746, 9.687, 23.204], [7.108, 3.128, 17.732], [8.746, 6.883, 23.15], [6.384, 10.337, 18.436], [1.756, 7.794, 19.562], [-0.007, 1.589, 21.201], [1.519, 5.342, 19.062], [3.723, 7.19, 17.574], [8.742, 3.001, 21.682], [3.346, 6.227, 19.252], [3.49, 1.59, 21.201], [5.246, 8.253, 21.674], [8.804, 5.579, 19.369], [3.496, 0.337, 22.784], [3.498, 9.369, 21.39], [8.807, 2.854, 19.565], [7.13, 1.577, 19.075], [-0.006, 4.116, 21.391], [3.499, 4.125, 18.207], [3.229, 6.663, 15.576], [10.152, 10.063, 12.173], [-0.077, 5.484, 15.029], [-0.156, 5.479, 17.227], [1.042, 7.324, 15.06], [8.837, 7.119, 15.283], [3.806, 0.843, 14.936], [4.627, 9.535, 14.422], [-0.288, 8.464, 15.668], [4.958, 2.18, 16.918], [6.496, 1.733, 10.048], [4.599, 7.548, 14.026], [7.309, 6.086, 15.618], [5.198, 5.445, 15.953], [-0.349, 8.233, 17.465], [8.355, 4.56, 15.592], [7.926, 3.286, 13.861], [7.201, 5.572, 17.461], [6.456, 1.198, 12.023], [9.763, 0.897, 16.039], [0.7, 10.157, 15.252]]}, "run_times": ["melt and quench of 2 cells with the learned potential PET-MAD, 64 runs (166 atoms): 2,174 to 5,168 s each on 4 vCPUs (AMD EPYC, Intel Xeon).", "r²SCAN relaxation, 128 runs (166 atoms): 127 to 1,199 s each on 16 vCPUs (AMD EPYC, Intel Xeon).", "HSE06 single point, 3 runs (166 atoms): 508 to 997 s each on 16 vCPUs (AMD EPYC, Intel Xeon)."]}